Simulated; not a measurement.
{"formula": "La2YAs3", "space_group": "P-3m1", "property": "Bader charges", "method": {"name": "r²SCAN+rVV10, with Bader's analysis of the density", "program": "our DFT code", "known_error": "In our tests on over 100 crystals, our DFT code's and VASP's mean charges of an element differed by 0.01 e in the median, and by about 0.3 e at most, in perchlorates, where our DFT code's match a calculation with all the electrons."}, "notes": ["Sites are numbered by element in the order of the structure's list, and are given only where an element's atoms differ by 0.05 e or more.", "A Bader charge is not an oxidation state: in a salt it's usually smaller, and in an alloy it also counts how the atoms share the space.", "Our own script averages the atoms' charges, and gives any maximum of the density on a bond between two like atoms of a non-metal or metalloid to those atoms.", "Electrons between the atoms, as in an electride, count as an atom's unless the density has a maximum there."], "caution": "The crystal's structure or ground state is in some doubt; see the notes after the results.", "values": {"mean_charges_e": {"La": 1.67, "Y": 1.84, "As": -1.72}, "charges_of_unlike_sites_e": {"As1": -1.66, "As2": -1.75}, "mean_basin_volumes_Å3": {"La": 22.6, "Y": 16.2, "As": 35.0}}, "structure": {"cell": {"a": 4.281, "c": 10.482}, "sites": [["La", "2d", "1/3", "2/3", 0.3268], ["Y", "1a", 0, 0, 0], ["As", "1b", 0, 0, 0.5], ["As", "2d", "1/3", "2/3", 0.8451]], "relaxed_in": "r²SCAN+rVV10", "starting_structure": "a calculated one from the Open Quantum Materials Database"}, "ground_state": {"method": "r²SCAN+rVV10", "program": "our DFT code", "energy_above_hull_meV_per_atom": 12, "magnetic_order": "none"}, "notes_on_the_results": {"notes": ["The remaining notes are on the crystal's structure and ground state.", "The ground state's bands, in r²SCAN+rVV10, touch or overlap only slightly, and that functional can close a real gap."]}, "run_times": {"this_property": ["Our DFT code, r²SCAN+rVV10 single point with Bader charges (6 atoms, 576 k-points): 24 s on 4 vCPUs (AMD EPYC)."]}}